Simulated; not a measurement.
{"material": "In₀.₂₅Ga₀.₇₅N/In₀.₁₂₅Ga₀.₈₇₅N on Mg₀.₂₅Zn₀.₇₅O(0001)", "family": "junctions of wurtzite nitrides and oxides", "design": {"substrate": "Mg0.25Zn0.75O", "face": "0001", "first": "In0.25Ga0.75N", "second": "In0.125Ga0.875N"}, "junction": "In₀.₂₅Ga₀.₇₅N/In₀.₁₂₅Ga₀.₈₇₅N on Mg₀.₂₅Zn₀.₇₅O(0001)", "substrate": "Mg0.25Zn0.75O", "face": "0001", "method": "VASP. Each layer is strained to the substrate's lattice and relaxed in r²SCAN+rVV10. Its band edges are HSE06's, plus the shift that spin–orbit coupling gives the valence edge in r²SCAN. A superlattice of the two, relaxed in r²SCAN, lines them up. An alloy's conduction edge is the centre of its lowest unfolded valley.", "check_against_measurements": {"summary": "Against ten measured wurtzite junctions, all with GaN or ZnO as one side, changes in the barrier for holes were worse than predicting none. That comes from ScAlN on GaN, which missed a second-hand value (Jin et al., 2020, as quoted by Lonergan et al., 2026) by 0.79 eV. Our DFT code gives the same barrier within 0.01, and the cause is unchecked. Scandium was left out of these rules after that was seen. The other nine missed by 0.07 on average, where their measured barriers average only 0.11 and none is over 0.25, so they miss the bar too. Of four barriers for electrons, two came out at about half the measured value, and one at over twice it. Larger barriers are unchecked, and the gaps weren't scored.", "properties": {"barrier for electrons": {"bar": "missed, with only four measured junctions against the six needed, which were 0.18 eV off on barriers that average 0.33", "least_change_taken_as_resolved": "0.35 eV"}, "barrier for holes": {"bar": "missed, with an error in a change of 0.25 eV, or 0.09 without one junction with scandium, where predicting no change has 0.17 and the bar is half of that", "least_change_taken_as_resolved": "0.35 eV"}}, "failed": {"barrier for holes, counting one junction with scandium, which was then left out of the family": "an error in a change of 0.25 eV, against a bar of 0.09 and 0.17 for predicting no change"}}, "limits": "The atoms are at rest and the interfaces abrupt. Each layer is taken as coherent and uniform, whether or not it could be grown so. This method's gaps are mostly too small, by up to about 0.3 eV in cubic III–V compounds, 0.5 in cubic II–VI ones and 0.9 in ZnO, so it can close a narrow gap that is really open. On this polar face the layers' polarisation gives them fields. The barriers are the steps at the interfaces, without those. An alloy's small cell can split its top valence bands without any strain, which lifts its valence edge. The small cell also mixes the valleys, so the conduction edge can lie 0.3 eV above the cell's lowest level, and is then uncertain by about 0.1. The line-up is the mean over two cuts of the alloy's cell, of which the first is shown.", "definition": "A barrier is the step in energy that a carrier meets in passing from the first layer into the second, as the mean of the superlattice's two interfaces. For electrons it is the second layer's conduction edge less the first's, and for holes the first layer's valence edge less the second's.", "barriers_eV": {"HSE06": {"electrons": 0.282, "holes": 0.11}, "HSE06 with spin–orbit coupling": {"electrons": 0.282, "holes": 0.108}}, "alignment_as_calculated": "of type I, with both carriers in the first layer, though its smaller barrier is near enough to zero for the method's error to change the type", "fields_along_0001_in_the_superlattices_layers_MV_per_cm": [-1.2, 1.3], "first_layer": {"material": "In0.25Ga0.75N", "cell": "one special quasirandom structure of 32 atoms", "unstrained_a_by_Vegards_law_A": 3.272, "mean_strain_in_plane_percent": -1.28, "strain_along_growth_axis_percent": 0.91, "mean_tensile_stress_in_plane_GPa": -5.0, "mean_bond_lengths_A": {"Ga–N": 1.954, "In–N": 2.103}, "band_gap_eV": {"HSE06": 2.287, "HSE06 with spin–orbit coupling": 2.292}, "HSE06_valleys_above_conduction_edge_eV": {"Γ": [0.0], "U": [2.55, 2.55, 2.58], "K": [3.55], "M": [3.71, 3.73, 3.72]}, "r2SCAN_splitting_of_top_two_valence_bands_by_strain_and_the_cells_low_symmetry_eV": 0.055, "structure_before_relaxing": {"cell_A": [[6.46, 0.0, 0.0], [-3.23, 5.595, 0.0], [0.0, 0.0, 10.711]], "symbols": ["In", "N", "Ga", "N", "Ga", "N", "Ga", "N", "Ga", "N", "In", "N", "Ga", "N", "Ga", "N", "Ga", "N", "Ga", "N", "In", "N", "Ga", "N", "Ga", "N", "Ga", "N", "In", "N", "Ga", "N"], "positions_A": [[0.0, 1.865, 1.339], [0.0, 1.865, 3.347], [1.615, 0.932, 4.017], [1.615, 0.932, 0.669], [0.0, 1.865, 6.694], [0.0, 1.865, 8.702], [1.615, 0.932, 9.372], [1.615, 0.932, 6.025], [-1.615, 4.662, 1.339], [-1.615, 4.662, 3.347], [0.0, 3.73, 4.017], [0.0, 3.73, 0.669], [-1.615, 4.662, 6.694], [-1.615, 4.662, 8.702], [0.0, 3.73, 9.372], [0.0, 3.73, 6.025], [3.23, 1.865, 1.339], [3.23, 1.865, 3.347], [4.845, 0.932, 4.017], [4.845, 0.932, 0.669], [3.23, 1.865, 6.694], [3.23, 1.865, 8.702], [4.845, 0.932, 9.372], [4.845, 0.932, 6.025], [1.615, 4.662, 1.339], [1.615, 4.662, 3.347], [3.23, 3.73, 4.017], [3.23, 3.73, 0.669], [1.615, 4.662, 6.694], [1.615, 4.662, 8.702], [3.23, 3.73, 9.372], [3.23, 3.73, 6.025]]}, "structure_after_relaxing": {"cell_A": [[6.46, 0.0, 0.0], [-3.23, 5.595, 0.0], [0.0, 0.0, 10.724]], "symbols": ["In", "N", "Ga", "N", "Ga", "N", "Ga", "N", "Ga", "N", "In", "N", "Ga", "N", "Ga", "N", "Ga", "N", "Ga", "N", "In", "N", "Ga", "N", "Ga", "N", "Ga", "N", "In", "N", "Ga", "N"], "positions_A": [[0.012, 1.861, 1.329], [0.014, 1.774, 3.424], [1.605, 0.91, 4.024], [1.712, 0.878, 0.597], [-0.006, 1.834, 6.73], [-0.011, 1.846, 8.739], [1.617, 0.915, 9.387], [1.529, 0.868, 6.0], [-1.616, 4.68, 1.303], [-1.692, 4.73, 3.243], [-0.013, 3.758, 4.069], [-0.013, 3.839, 0.613], [-1.641, 4.662, 6.732], [-1.646, 4.655, 8.716], [-0.024, 3.734, 9.382], [-0.086, 3.677, 6.189], [3.221, 1.847, 1.339], [3.221, 1.855, 3.336], [4.857, 0.928, 3.982], [4.747, 0.89, 0.645], [3.238, 1.88, 6.706], [3.229, 1.876, 8.84], [4.83, 0.931, 9.441], [4.943, 0.979, 5.917], [1.608, 4.673, 1.299], [1.693, 4.716, 3.26], [3.244, 3.752, 3.92], [3.233, 3.72, 0.706], [1.666, 4.669, 6.769], [1.627, 4.656, 8.889], [3.239, 3.725, 9.476], [3.342, 3.794, 5.863]]}}, "second_layer": {"material": "In0.125Ga0.875N", "cell": "one special quasirandom structure of 32 atoms", "unstrained_a_by_Vegards_law_A": 3.227, "mean_strain_in_plane_percent": 0.09, "strain_along_growth_axis_percent": -0.01, "mean_tensile_stress_in_plane_GPa": 0.4, "mean_bond_lengths_A": {"Ga–N": 1.958, "In–N": 2.103}, "band_gap_eV": {"HSE06": 2.678, "HSE06 with spin–orbit coupling": 2.682}, "HSE06_valleys_above_conduction_edge_eV": {"Γ": [0.0], "U": [2.45, 2.42, 2.45], "M": [3.43, 3.42, 3.43], "K": [3.5]}, "r2SCAN_splitting_of_top_two_valence_bands_by_strain_and_the_cells_low_symmetry_eV": 0.02, "structure_before_relaxing": {"cell_A": [[6.46, 0.0, 0.0], [-3.23, 5.595, 0.0], [0.0, 0.0, 10.49]], "symbols": ["In", "N", "Ga", "N", "Ga", "N", "Ga", "N", "Ga", "N", "In", "N", "Ga", "N", "Ga", "N", "Ga", "N", "Ga", "N", "Ga", "N", "Ga", "N", "Ga", "N", "Ga", "N", "Ga", "N", "Ga", "N"], "positions_A": [[0.0, 1.865, 1.311], [0.0, 1.865, 3.278], [1.615, 0.932, 3.934], [1.615, 0.932, 0.656], [0.0, 1.865, 6.556], [0.0, 1.865, 8.523], [1.615, 0.932, 9.179], [1.615, 0.932, 5.901], [-1.615, 4.662, 1.311], [-1.615, 4.662, 3.278], [0.0, 3.73, 3.934], [0.0, 3.73, 0.656], [-1.615, 4.662, 6.556], [-1.615, 4.662, 8.523], [0.0, 3.73, 9.179], [0.0, 3.73, 5.901], [3.23, 1.865, 1.311], [3.23, 1.865, 3.278], [4.845, 0.932, 3.934], [4.845, 0.932, 0.656], [3.23, 1.865, 6.556], [3.23, 1.865, 8.523], [4.845, 0.932, 9.179], [4.845, 0.932, 5.901], [1.615, 4.662, 1.311], [1.615, 4.662, 3.278], [3.23, 3.73, 3.934], [3.23, 3.73, 0.656], [1.615, 4.662, 6.556], [1.615, 4.662, 8.523], [3.23, 3.73, 9.179], [3.23, 3.73, 5.901]]}, "structure_after_relaxing": {"cell_A": [[6.46, 0.0, 0.0], [-3.23, 5.595, 0.0], [0.0, 0.0, 10.495]], "symbols": ["In", "N", "Ga", "N", "Ga", "N", "Ga", "N", "Ga", "N", "In", "N", "Ga", "N", "Ga", "N", "Ga", "N", "Ga", "N", "Ga", "N", "Ga", "N", "Ga", "N", "Ga", "N", "Ga", "N", "Ga", "N"], "positions_A": [[-0.0, 1.851, 1.285], [-0.0, 1.761, 3.397], [1.62, 0.92, 3.964], [1.722, 0.885, 0.586], [0.0, 1.842, 6.596], [0.0, 1.854, 8.564], [1.638, 0.926, 9.148], [1.62, 0.92, 5.934], [-1.621, 4.677, 1.261], [-1.709, 4.725, 3.215], [0.0, 3.764, 3.981], [0.0, 3.842, 0.605], [-1.636, 4.662, 6.597], [-1.633, 4.659, 8.542], [-0.0, 3.747, 9.145], [-0.0, 3.729, 6.1], [3.23, 1.854, 1.3], [3.23, 1.862, 3.29], [4.84, 0.92, 3.964], [4.738, 0.885, 0.586], [3.23, 1.87, 6.546], [3.23, 1.876, 8.5], [4.822, 0.926, 9.148], [4.84, 0.92, 5.934], [1.621, 4.677, 1.261], [1.709, 4.725, 3.215], [3.23, 3.744, 3.907], [3.23, 3.718, 0.648], [1.636, 4.662, 6.597], [1.633, 4.659, 8.542], [3.23, 3.72, 9.182], [3.23, 3.731, 5.889]]}}, "superlattice_before_relaxing": {"cell_A": [[6.46, 0.0, 0.0], [-3.23, 5.595, 0.0], [0.0, 0.0, 31.829]], "symbols": ["In", "N", "Ga", "N", "Ga", "N", "Ga", "N", "Ga", "N", "In", "N", "Ga", "N", "Ga", "N", "Ga", "N", "Ga", "N", "In", "N", "Ga", "N", "Ga", "N", "Ga", "N", "In", "N", "Ga", "N", "In", "N", "Ga", "N", "Ga", "N", "In", "N", "Ga", "N", "Ga", "N", "Ga", "N", "Ga", "N", "In", "N", "Ga", "N", "Ga", "N", "Ga", "N", "Ga", "N", "In", "N", "Ga", "N", "Ga", "N", "Ga", "N", "Ga", "N", "Ga", "N", "Ga", "N", "Ga", "N", "Ga", "N", "Ga", "N", "Ga", "N", "In", "N", "Ga", "N", "Ga", "N", "In", "N", "Ga", "N", "Ga", "N", "Ga", "N", "Ga", "N"], "positions_A": [[0.012, 1.861, 1.329], [0.014, 1.774, 3.424], [1.605, 0.91, 4.024], [1.712, 0.878, 0.597], [-0.006, 1.834, 6.73], [-0.011, 1.846, 8.739], [1.617, 0.915, 9.387], [1.529, 0.868, 6.0], [-1.616, 4.68, 1.303], [-1.692, 4.73, 3.243], [-0.013, 3.758, 4.069], [-0.013, 3.839, 0.613], [-1.641, 4.662, 6.732], [-1.646, 4.655, 8.716], [-0.024, 3.734, 9.382], [-0.086, 3.677, 6.189], [3.221, 1.847, 1.339], [3.221, 1.855, 3.336], [4.857, 0.928, 3.982], [4.747, 0.89, 0.645], [3.238, 1.88, 6.706], [3.229, 1.876, 8.84], [4.83, 0.931, 9.441], [4.943, 0.979, 5.917], [1.608, 4.673, 1.299], [1.693, 4.716, 3.26], [3.244, 3.752, 3.92], [3.233, 3.72, 0.706], [1.666, 4.669, 6.769], [1.627, 4.656, 8.889], [3.239, 3.725, 9.476], [3.342, 3.794, 5.863], [0.012, 1.861, 12.053], [0.014, 1.774, 14.148], [1.605, 0.91, 14.748], [1.712, 0.878, 11.321], [-1.616, 4.68, 12.027], [-1.692, 4.73, 13.967], [-0.013, 3.758, 14.793], [-0.013, 3.839, 11.337], [3.221, 1.847, 12.063], [3.221, 1.855, 14.06], [4.857, 0.928, 14.706], [4.747, 0.89, 11.369], [1.608, 4.673, 12.023], [1.693, 4.716, 13.984], [3.244, 3.752, 14.645], [3.233, 3.72, 11.43], [-0.0, 1.851, 17.371], [-0.0, 1.761, 19.483], [1.62, 0.92, 20.05], [1.722, 0.885, 16.672], [0.0, 1.842, 22.683], [0.0, 1.854, 24.651], [1.638, 0.926, 25.234], [1.62, 0.92, 22.02], [-1.621, 4.677, 17.347], [-1.709, 4.725, 19.302], [0.0, 3.764, 20.067], [0.0, 3.842, 16.691], [-1.636, 4.662, 22.684], [-1.633, 4.659, 24.628], [-0.0, 3.747, 25.231], [0.0, 3.729, 22.186], [3.23, 1.854, 17.387], [3.23, 1.862, 19.376], [4.84, 0.92, 20.05], [4.738, 0.885, 16.672], [3.23, 1.87, 22.632], [3.23, 1.876, 24.586], [4.822, 0.926, 25.234], [4.84, 0.92, 22.02], [1.621, 4.677, 17.347], [1.709, 4.725, 19.302], [3.23, 3.744, 19.993], [3.23, 3.718, 16.735], [1.636, 4.662, 22.684], [1.633, 4.659, 24.628], [3.23, 3.72, 25.268], [3.23, 3.731, 21.976], [-0.0, 1.851, 27.866], [-0.0, 1.761, 29.978], [1.62, 0.92, 30.545], [1.722, 0.885, 27.167], [-1.621, 4.677, 27.842], [-1.709, 4.725, 29.797], [0.0, 3.764, 30.562], [0.0, 3.842, 27.186], [3.23, 1.854, 27.882], [3.23, 1.862, 29.871], [4.84, 0.92, 30.545], [4.738, 0.885, 27.167], [1.621, 4.677, 27.842], [1.709, 4.725, 29.797], [3.23, 3.744, 30.488], [3.23, 3.718, 27.23]]}, "superlattice_after_relaxing": {"cell_A": [[6.46, 0.0, 0.0], [-3.23, 5.595, 0.0], [0.0, 0.0, 31.829]], "symbols": ["In", "N", "Ga", "N", "Ga", "N", "Ga", "N", "Ga", "N", "In", "N", "Ga", "N", "Ga", "N", "Ga", "N", "Ga", "N", "In", "N", "Ga", "N", "Ga", "N", "Ga", "N", "In", "N", "Ga", "N", "In", "N", "Ga", "N", "Ga", "N", "In", "N", "Ga", "N", "Ga", "N", "Ga", "N", "Ga", "N", "In", "N", "Ga", "N", "Ga", "N", "Ga", "N", "Ga", "N", "In", "N", "Ga", "N", "Ga", "N", "Ga", "N", "Ga", "N", "Ga", "N", "Ga", "N", "Ga", "N", "Ga", "N", "Ga", "N", "Ga", "N", "In", "N", "Ga", "N", "Ga", "N", "In", "N", "Ga", "N", "Ga", "N", "Ga", "N", "Ga", "N"], "positions_A": [[0.011, 1.815, 1.328], [0.015, 1.772, 3.432], [1.604, 0.921, 4.042], [1.74, 0.869, 0.604], [-0.006, 1.843, 6.733], [-0.013, 1.848, 8.744], [1.608, 0.914, 9.396], [1.527, 0.872, 6.014], [-1.631, 4.685, 1.343], [-1.709, 4.742, 3.278], [-0.012, 3.762, 4.046], [0.007, 3.843, 0.827], [-1.637, 4.663, 6.735], [-1.644, 4.656, 8.722], [-0.027, 3.73, 9.392], [-0.088, 3.68, 6.177], [3.232, 1.855, 1.337], [3.226, 1.865, 3.344], [4.861, 0.942, 4.007], [4.734, 0.868, 0.619], [3.234, 1.877, 6.724], [3.223, 1.871, 8.855], [4.831, 0.931, 9.442], [4.94, 0.986, 5.938], [1.641, 4.681, 1.361], [1.716, 4.731, 3.308], [3.248, 3.754, 3.961], [3.233, 3.725, 0.654], [1.656, 4.671, 6.77], [1.62, 4.656, 8.893], [3.236, 3.727, 9.463], [3.34, 3.791, 5.896], [0.0, 1.854, 12.083], [-0.004, 1.763, 14.2], [1.64, 0.91, 14.703], [1.698, 0.875, 11.335], [-1.631, 4.67, 12.025], [-1.719, 4.715, 13.971], [-0.006, 3.782, 14.757], [-0.02, 3.829, 11.352], [3.219, 1.853, 12.036], [3.221, 1.869, 14.016], [4.809, 0.909, 14.694], [4.747, 0.888, 11.368], [1.61, 4.667, 12.007], [1.705, 4.711, 13.96], [3.222, 3.735, 14.672], [3.229, 3.721, 11.411], [-0.003, 1.799, 17.368], [-0.0, 1.755, 19.48], [1.62, 0.927, 20.053], [1.73, 0.861, 16.641], [0.002, 1.849, 22.67], [0.003, 1.859, 24.635], [1.637, 0.929, 25.222], [1.624, 0.925, 22.015], [-1.645, 4.675, 17.379], [-1.727, 4.733, 19.32], [-0.001, 3.765, 20.034], [-0.003, 3.831, 16.871], [-1.63, 4.663, 22.671], [-1.628, 4.663, 24.613], [0.003, 3.749, 25.218], [0.001, 3.732, 22.16], [3.228, 1.851, 17.356], [3.23, 1.866, 19.356], [4.84, 0.927, 20.054], [4.725, 0.86, 16.635], [3.231, 1.87, 22.635], [3.233, 1.877, 24.581], [4.828, 0.929, 25.221], [4.839, 0.925, 22.016], [1.64, 4.676, 17.378], [1.726, 4.733, 19.319], [3.229, 3.739, 20.011], [3.227, 3.718, 16.672], [1.633, 4.663, 22.671], [1.634, 4.663, 24.613], [3.233, 3.725, 25.249], [3.231, 3.729, 21.981], [0.004, 1.856, 27.871], [0.003, 1.77, 29.993], [1.648, 0.918, 30.497], [1.721, 0.889, 27.153], [-1.62, 4.676, 27.819], [-1.712, 4.722, 29.767], [0.005, 3.791, 30.544], [0.004, 3.841, 27.17], [3.235, 1.863, 27.851], [3.236, 1.879, 29.825], [4.82, 0.917, 30.506], [4.748, 0.889, 27.152], [1.628, 4.678, 27.819], [1.72, 4.724, 29.767], [3.233, 3.744, 30.483], [3.234, 3.723, 27.201]]}, "run_times": ["r²SCAN+rVV10 relaxation of a strained layer in VASP, 2 runs (32 atoms): 2,614 to 3,188 s each on 16 vCPUs (AMD EPYC).", "r²SCAN and HSE06 levels of a strained layer in VASP, 2 runs (32 atoms): 4,706 to 5,141 s each on 16 vCPUs (AMD EPYC).", "r²SCAN levels of a strained layer, without and with spin–orbit coupling, in VASP, 2 runs (32 atoms): 1,321 to 1,720 s each on 16 vCPUs (AMD EPYC).", "r²SCAN relaxation of the superlattice in VASP, 2 runs (96 atoms): 1,552 to 2,187 s each on 60 vCPUs (AMD EPYC, Intel Xeon)."]}